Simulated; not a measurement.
{"material": "amorphous Si₀.₈Ga₀.₂O₁.₉ on GaAs", "family": "amorphous insulators on silicon, germanium and other cubic channels", "design": {"channel": "GaAs", "host": "Si", "guest": "Ga", "share": 0.2, "nitrogen": 0}, "what": "one periodic stack of amorphous Si₀.₈Ga₀.₂O₁.₉ and GaAs(001), with two interfaces", "formula": "Ga58As40O107Si40", "method": "A stack is periodic, with two abrupt interfaces on GaAs(001), and has no native oxide, interlayer, hydrogen or fixed charge. Both of the channel's faces end in Ga. The insulator has just enough extra anions to take the electrons of the faces' cut bonds. The insulator was melted and quenched between the faces by the learned potential PET-MAD, with every mass set to 25 u, under restraints that keep the channel whole, its back bonds free of anions, the anions apart and the film unpolarised. Then r²SCAN relaxed it for up to about eight steps at one k-point, with the channel's inner planes held, and lined up the two sides by the potentials at their atoms. The insulator's edges are medians over 6 cells of the glass alone, which PET-MAD quenched and r²SCAN relaxed. They are from PBE0 with 1/ε∞ of exact exchange, in one snapshot of PET-MAD's zero-point and 300 K vibrations. The channel's edges are HSE06's at r²SCAN's lattice, with the valence edge raised as spin–orbit coupling raises r²SCAN's. The code is our DFT code, but for the channel's lattice and spin–orbit shift and the glass's ε∞, which are VASP's.", "check_against_measurements": {"summary": "This method failed its check, against internal photoemission from one group on 12 channels and photoemission from seven groups on silicon. Between channels, a change in the insulator's conduction edge over the channel's valence edge was 0.68 eV off (root mean square), where 0.5 was allowed and predicting no change gives 0.70. A change of insulator was 0.69 eV off for electrons, against 0.64, and 0.87 for holes, against 0.92. Without silica, both were about twice as far off as predicting no change. Against internal photoemission, the conduction edges of insulators other than silica lay 0.5 eV too low on silicon, on average, and 0.5 eV too high on germanium. Barriers for holes were 0.7 eV too high on average, and Al₂O₃'s and HfO₂'s on silicon 0.9 to 2.3 eV too high. Nine of the alloy channels weren't compared, SiGe among them. The channel's gap, which the barrier for electrons subtracts, is unchecked, as are the density, the permittivity and the bonds.", "properties": {}}, "caveats": ["The potential feels no long-range field, and it sets where the ions near the interface end up, and so the interface's dipole. Melting eight pairs again in r²SCAN moved their mean barriers by up to 0.7 eV, and the standard errors leave that out.", "A stack has a gap if r²SCAN gives it over 0.3 eV at its one k-point. The others are averaged in, and the mean is unsound if they are the majority.", "By our own rule, a cell is partly crystallised if its cations' strongest Bragg peak is over half a perfect crystal's. Glassy ones have 0.15 to 0.4 of it, and some lie between.", "The hybrid's gaps of these glasses can miss those of real films by about 2 eV either way. Silica's is 9.9 eV against a measured 8.9 (Afanas'ev and Stesmans, 2000)."], "this_stack": {"electron_barrier_ev": 2.277, "hole_barrier_ev": 4.711, "r2scan_gap_at_one_k_point_ev": 1.343}, "mean_of_all_stacks": {"electron_barrier_ev": 2.78, "hole_barrier_ev": 4.208, "percent_with_a_gap": 90.0}, "partly_crystallised": false, "strongest_bragg_peak_of_the_cations": 0.2, "mean_atom_of_the_channel_faces": {"bonds_to_insulator_anions": 2.0, "bonds_to_insulator_cations": 0.125, "bonds_along_the_face": 0.0, "share_with_under_four_bonds": 0.125}, "largest_force_left_ev_angstrom": 0.109, "quench_ps": 13.8, "structure_from_learned_potential": {"lattice_angstrom": [[11.336, 0.0, 0.0], [0.0, 11.336, 0.0], [0.0, 0.0, 34.072]], "sites_fractional": [["Ga", 0.0243, 0.0369, 0.4139], ["Ga", 0.2554, 0.2388, 0.4017], ["Ga", 0.0512, 0.4869, 0.4234], ["Ga", 0.2018, 0.7392, 0.4199], ["Ga", 0.5232, 0.9868, 0.4231], ["Ga", 0.7656, 0.3088, 0.4217], ["Ga", 0.4899, 0.5528, 0.4166], ["Ga", 0.747, 0.7023, 0.4261], ["As", 0.1389, 0.3828, 0.368], ["As", 0.3911, 0.1036, 0.375], ["As", 0.1133, 0.8821, 0.3739], ["As", 0.3632, 0.6554, 0.3724], ["As", 0.6108, 0.394, 0.3799], ["As", 0.8704, 0.1507, 0.3793], ["As", 0.6448, 0.8691, 0.3777], ["As", 0.8827, 0.6014, 0.3808], ["Ga", 0.0007, 0.2554, 0.3325], ["Ga", 0.2497, 0.9959, 0.3327], ["Ga", 0.9906, 0.7464, 0.3352], ["Ga", 0.2624, 0.5136, 0.3308], ["Ga", 0.5012, 0.2492, 0.3348], ["Ga", 0.7506, 0.0049, 0.3352], ["Ga", 0.5079, 0.7628, 0.3336], ["Ga", 0.7495, 0.5011, 0.3347], ["As", 0.125, 0.125, 0.2911], ["As", 0.375, 0.375, 0.2911], ["As", 0.125, 0.625, 0.2911], ["As", 0.375, 0.875, 0.2911], ["As", 0.625, 0.125, 0.2911], ["As", 0.875, 0.375, 0.2911], ["As", 0.625, 0.625, 0.2911], ["As", 0.875, 0.875, 0.2911], ["Ga", 0.0, 0.0, 0.2495], ["Ga", 0.25, 0.25, 0.2495], ["Ga", 0.0, 0.5, 0.2495], ["Ga", 0.25, 0.75, 0.2495], ["Ga", 0.5, 0.0, 0.2495], ["Ga", 0.75, 0.25, 0.2495], ["Ga", 0.5, 0.5, 0.2495], ["Ga", 0.75, 0.75, 0.2495], ["As", 0.125, 0.375, 0.208], ["As", 0.375, 0.125, 0.208], ["As", 0.125, 0.875, 0.208], ["As", 0.375, 0.625, 0.208], ["As", 0.625, 0.375, 0.208], ["As", 0.875, 0.125, 0.208], ["As", 0.625, 0.875, 0.208], ["As", 0.875, 0.625, 0.208], ["Ga", 0.0, 0.25, 0.1664], ["Ga", 0.25, 0.0, 0.1664], ["Ga", 0.0, 0.75, 0.1664], ["Ga", 0.25, 0.5, 0.1664], ["Ga", 0.5, 0.25, 0.1664], ["Ga", 0.75, 0.0, 0.1664], ["Ga", 0.5, 0.75, 0.1664], ["Ga", 0.75, 0.5, 0.1664], ["As", 0.125, 0.125, 0.1248], ["As", 0.375, 0.375, 0.1248], ["As", 0.125, 0.625, 0.1248], ["As", 0.375, 0.875, 0.1248], ["As", 0.625, 0.125, 0.1248], ["As", 0.875, 0.375, 0.1248], ["As", 0.625, 0.625, 0.1248], ["As", 0.875, 0.875, 0.1248], ["Ga", 0.0027, 0.0016, 0.0831], ["Ga", 0.2437, 0.2514, 0.0838], ["Ga", 0.0013, 0.5078, 0.0808], ["Ga", 0.2537, 0.7459, 0.0843], ["Ga", 0.5024, 0.9993, 0.0832], ["Ga", 0.748, 0.2507, 0.0856], ["Ga", 0.4998, 0.5013, 0.0852], ["Ga", 0.7572, 0.7464, 0.0841], ["As", 0.1324, 0.3801, 0.0407], ["As", 0.3669, 0.1198, 0.0428], ["As", 0.141, 0.8788, 0.0435], ["As", 0.3857, 0.6279, 0.0423], ["As", 0.6257, 0.3773, 0.0459], ["As", 0.8724, 0.1328, 0.044], ["As", 0.6469, 0.8869, 0.0436], ["As", 0.8739, 0.6316, 0.0387], ["Ga", 0.9671, 0.2881, 0.006], ["Ga", 0.2724, 0.9845, 0.9962], ["Ga", 0.9951, 0.7828, 0.0036], ["Ga", 0.2812, 0.4855, 0.0004], ["Ga", 0.4808, 0.2648, 0.0106], ["Ga", 0.7732, 0.0057, 0.9963], ["Ga", 0.5487, 0.7338, 0.0105], ["Ga", 0.7454, 0.4839, 0.9977], ["O", 0.1942, 0.5482, 0.9621], ["Si", 0.7704, 0.489, 0.499], ["O", 0.1059, 0.491, 0.5699], ["O", 0.2697, 0.2436, 0.692], ["Si", 0.2148, 0.9138, 0.8093], ["Ga", 0.9937, 0.0363, 0.768], ["O", 0.847, 0.492, 0.5408], ["O", 0.1473, 0.1855, 0.6318], ["O", 0.644, 0.4626, 0.9485], ["O", 0.8164, 0.825, 0.458], ["O", 0.6089, 0.9515, 0.8337], ["Si", 0.0265, 0.6047, 0.7817], ["O", 0.6088, 0.0162, 0.5286], ["O", 0.3716, 0.2589, 0.6229], ["O", 0.4946, 0.316, 0.8129], ["Si", 0.6384, 0.1029, 0.492], ["O", 0.8671, 0.3902, 0.9847], ["Ga", 0.4227, 0.6393, 0.878], ["Si", 0.8477, 0.6148, 0.5663], ["Si", 0.6694, 0.5763, 0.857], ["O", 0.3356, 0.1529, 0.5541], ["Ga", 0.706, 0.9461, 0.7948], ["O", 0.8317, 0.3043, 0.779], ["O", 0.3132, 0.6323, 0.8415], ["Si", 0.8687, 0.4425, 0.6775], ["O", 0.2425, 0.3379, 0.7632], ["Si", 0.4027, 0.8214, 0.938], ["O", 0.0563, 0.9861, 0.6506], ["O", 0.1381, 0.3826, 0.8322], ["O", 0.5722, 0.3268, 0.8881], ["Si", 0.5923, 0.605, 0.9408], ["Si", 0.0327, 0.8945, 0.6851], ["O", 0.7393, 0.8224, 0.7662], ["O", 0.6514, 0.7701, 0.5106], ["O", 0.528, 0.5213, 0.8504], ["O", 0.9828, 0.9956, 0.463], ["Si", 0.0233, 0.0356, 0.9525], ["Si", 0.545, 0.2888, 0.7687], ["O", 0.9984, 0.466, 0.7753], ["O", 0.3383, 0.972, 0.8215], ["O", 0.4271, 0.8082, 0.8905], ["O", 0.3489, 0.3626, 0.8735], ["O", 0.7889, 0.6216, 0.4794], ["O", 0.4592, 0.5536, 0.9244], ["Si", 0.9504, 0.346, 0.7572], ["O", 0.8944, 0.2929, 0.9023], ["O", 0.727, 0.4375, 0.6884], ["O", 0.6371, 0.4611, 0.5156], ["O", 0.4074, 0.9457, 0.963], ["Si", 0.2176, 0.3037, 0.8628], ["O", 0.7627, 0.0673, 0.4701], ["Si", 0.7651, 0.6885, 0.7793], ["O", 0.1094, 0.6525, 0.7472], ["O", 0.2653, 0.4433, 0.5166], ["O", 0.4639, 0.066, 0.8938], ["O", 0.7329, 0.7268, 0.646], ["O", 0.6597, 0.6334, 0.9847], ["O", 0.2795, 0.7618, 0.9506], ["Si", 0.163, 0.2847, 0.7967], ["Si", 0.328, 0.3208, 0.7254], ["O", 0.0877, 0.6188, 0.8237], ["O", 0.2633, 0.3034, 0.4559], ["Si", 0.5677, 0.3374, 0.5223], ["O", 0.9304, 0.9513, 0.9771], ["Si", 0.2082, 0.7491, 0.7337], ["Si", 0.1246, 0.2549, 0.4668], ["O", 0.1581, 0.0066, 0.96], ["Si", 0.5665, 0.9796, 0.5723], ["O", 0.2419, 0.839, 0.4579], ["O", 0.6546, 0.8842, 0.5944], ["O", 0.9175, 0.3972, 0.636], ["O", 0.6516, 0.6487, 0.8985], ["O", 0.3608, 0.452, 0.7131], ["O", 0.1553, 0.6524, 0.8955], ["O", 0.3778, 0.5073, 0.4507], ["O", 0.2953, 0.7664, 0.6031], ["O", 0.0388, 0.365, 0.46], ["O", 0.5851, 0.6645, 0.4449], ["Si", 0.2477, 0.2759, 0.6456], ["Ga", 0.2754, 0.7767, 0.5044], ["Si", 0.6503, 0.7434, 0.606], ["O", 0.6009, 0.4083, 0.7524], ["Si", 0.8552, 0.9615, 0.4776], ["O", 0.2343, 0.8351, 0.7704], ["O", 0.3375, 0.5539, 0.5791], ["O", 0.9338, 0.3594, 0.7112], ["O", 0.1365, 0.2677, 0.9004], ["Ga", 0.0593, 0.4335, 0.6148], ["O", 0.9182, 0.6303, 0.6086], ["O", 0.8316, 0.0623, 0.7878], ["O", 0.0481, 0.7332, 0.9573], ["O", 0.5342, 0.2181, 0.9609], ["O", 0.5389, 0.5837, 0.7037], ["O", 0.1738, 0.826, 0.8451], ["O", 0.2633, 0.9878, 0.615], ["Si", 0.224, 0.543, 0.5486], ["Si", 0.1663, 0.6722, 0.9417], ["O", 0.2319, 0.1994, 0.829], ["O", 0.6584, 0.2324, 0.511], ["O", 0.0791, 0.0545, 0.5742], ["O", 0.9405, 0.7986, 0.6685], ["O", 0.1053, 0.0059, 0.8026], ["O", 0.5129, 0.3133, 0.5654], ["O", 0.4593, 0.332, 0.492], ["O", 0.6397, 0.1813, 0.774], ["Si", 0.5364, 0.7578, 0.4819], ["O", 0.8973, 0.5827, 0.6824], ["Si", 0.7958, 0.7696, 0.5058], ["O", 0.5328, 0.1014, 0.5956], ["O", 0.1184, 0.6181, 0.4403], ["O", 0.7118, 0.6481, 0.577], ["Si", 0.3111, 0.894, 0.5827], ["O", 0.9962, 0.0704, 0.9064], ["O", 0.7616, 0.4721, 0.8599], ["O", 0.9766, 0.9664, 0.7224], ["O", 0.122, 0.1855, 0.5066], ["O", 0.1281, 0.1604, 0.4289], ["O", 0.4397, 0.2454, 0.7417], ["O", 0.8344, 0.9088, 0.5203], ["O", 0.515, 0.7453, 0.9556], ["O", 0.6963, 0.6654, 0.8216], ["O", 0.5485, 0.113, 0.4556], ["O", 0.398, 0.3831, 0.9811], ["Ga", 0.5095, 0.3708, 0.9386], ["Si", 0.1824, 0.6848, 0.8503], ["Si", 0.6465, 0.5063, 0.7207], ["Si", 0.4346, 0.2038, 0.5834], ["O", 0.1533, 0.827, 0.6986], ["O", 0.33, 0.6813, 0.7237], ["Si", 0.4824, 0.3775, 0.8543], ["O", 0.186, 0.4039, 0.6449], ["O", 0.0413, 0.2359, 0.7734], ["O", 0.5022, 0.8792, 0.4611], ["Si", 0.1329, 0.0507, 0.6171], ["Ga", 0.4618, 0.9647, 0.8536], ["O", 0.8008, 0.3936, 0.4648], ["Si", 0.0057, 0.2155, 0.9125], ["Si", 0.3961, 0.5816, 0.6973], ["O", 0.4468, 0.905, 0.5714], ["O", 0.9047, 0.6768, 0.7862], ["Si", 0.765, 0.1921, 0.797], ["O", 0.7458, 0.2025, 0.843], ["O", 0.1904, 0.6669, 0.53], ["O", 0.726, 0.5932, 0.7475], ["Si", 0.8708, 0.6881, 0.6504], ["O", 0.0104, 0.1875, 0.9622], ["O", 0.6831, 0.0147, 0.9538], ["O", 0.3576, 0.6004, 0.6531], ["Ga", 0.7571, 0.3226, 0.8768], ["Si", 0.3442, 0.4046, 0.48], ["O", 0.4259, 0.7117, 0.5065], ["Ga", 0.5434, 0.0686, 0.9381], ["O", 0.5173, 0.6959, 0.6116], ["Si", 0.3807, 0.6533, 0.6095], ["Ga", 0.1961, 0.0822, 0.5384], ["O", 0.2448, 0.9135, 0.54], ["O", 0.8914, 0.7144, 0.5367]]}, "structure_after_r2scan": {"lattice_angstrom": [[11.336, 0.0, 0.0], [0.0, 11.336, 0.0], [0.0, 0.0, 34.072]], "sites_fractional": [["Ga", 0.0178, 0.024, 0.4117], ["Ga", 0.2515, 0.2239, 0.401], ["Ga", 0.0542, 0.4713, 0.4238], ["Ga", 0.2001, 0.7308, 0.4172], ["Ga", 0.5191, 0.9702, 0.4203], ["Ga", 0.7601, 0.2916, 0.4177], ["Ga", 0.4844, 0.5347, 0.413], ["Ga", 0.7411, 0.6839, 0.4227], ["As", 0.1404, 0.373, 0.3677], ["As", 0.3892, 0.0943, 0.3737], ["As", 0.1115, 0.8746, 0.372], ["As", 0.3618, 0.65, 0.3716], ["As", 0.6088, 0.3841, 0.3774], ["As", 0.8675, 0.1408, 0.3772], ["As", 0.6459, 0.8598, 0.3759], ["As", 0.8825, 0.5898, 0.3794], ["Ga", 0.9984, 0.2516, 0.3323], ["Ga", 0.2457, 0.992, 0.3319], ["Ga", 0.9864, 0.7399, 0.3348], ["Ga", 0.2594, 0.5099, 0.3309], ["Ga", 0.4971, 0.244, 0.3341], ["Ga", 0.7485, 0.0002, 0.3343], ["Ga", 0.5056, 0.7589, 0.3331], ["Ga", 0.7471, 0.4969, 0.3337], ["As", 0.125, 0.125, 0.2911], ["As", 0.375, 0.375, 0.2911], ["As", 0.125, 0.625, 0.2911], ["As", 0.375, 0.875, 0.2911], ["As", 0.625, 0.125, 0.2911], ["As", 0.875, 0.375, 0.2911], ["As", 0.625, 0.625, 0.2911], ["As", 0.875, 0.875, 0.2911], ["Ga", 0.0, 0.0, 0.2495], ["Ga", 0.25, 0.25, 0.2495], ["Ga", 0.0, 0.5, 0.2495], ["Ga", 0.25, 0.75, 0.2495], ["Ga", 0.5, 0.0, 0.2495], ["Ga", 0.75, 0.25, 0.2495], ["Ga", 0.5, 0.5, 0.2495], ["Ga", 0.75, 0.75, 0.2495], ["As", 0.125, 0.375, 0.208], ["As", 0.375, 0.125, 0.208], ["As", 0.125, 0.875, 0.208], ["As", 0.375, 0.625, 0.208], ["As", 0.625, 0.375, 0.208], ["As", 0.875, 0.125, 0.208], ["As", 0.625, 0.875, 0.208], ["As", 0.875, 0.625, 0.208], ["Ga", 0.0, 0.25, 0.1664], ["Ga", 0.25, 0.0, 0.1664], ["Ga", 0.0, 0.75, 0.1664], ["Ga", 0.25, 0.5, 0.1664], ["Ga", 0.5, 0.25, 0.1664], ["Ga", 0.75, 0.0, 0.1664], ["Ga", 0.5, 0.75, 0.1664], ["Ga", 0.75, 0.5, 0.1664], ["As", 0.125, 0.125, 0.1248], ["As", 0.375, 0.375, 0.1248], ["As", 0.125, 0.625, 0.1248], ["As", 0.375, 0.875, 0.1248], ["As", 0.625, 0.125, 0.1248], ["As", 0.875, 0.375, 0.1248], ["As", 0.625, 0.625, 0.1248], ["As", 0.875, 0.875, 0.1248], ["Ga", 0.9989, 0.0044, 0.0825], ["Ga", 0.2454, 0.2492, 0.0831], ["Ga", 0.0029, 0.5008, 0.083], ["Ga", 0.255, 0.7465, 0.0837], ["Ga", 0.5048, 0.9959, 0.0822], ["Ga", 0.7481, 0.2498, 0.0844], ["Ga", 0.4999, 0.5003, 0.084], ["Ga", 0.7537, 0.7486, 0.0844], ["As", 0.1314, 0.3784, 0.0396], ["As", 0.3637, 0.1113, 0.0408], ["As", 0.1358, 0.8776, 0.0423], ["As", 0.3846, 0.626, 0.0396], ["As", 0.6215, 0.3713, 0.0433], ["As", 0.8695, 0.1322, 0.0408], ["As", 0.6489, 0.8852, 0.04], ["As", 0.8634, 0.6143, 0.0426], ["Ga", 0.9641, 0.2919, 0.0041], ["Ga", 0.2629, 0.9806, 0.9928], ["Ga", 0.0019, 0.7427, 0.0127], ["Ga", 0.2809, 0.479, 0.9983], ["Ga", 0.4767, 0.2559, 0.0076], ["Ga", 0.773, 0.0058, 0.9903], ["Ga", 0.5506, 0.7293, 0.0072], ["Ga", 0.7403, 0.4773, 0.9948], ["O", 0.2029, 0.5296, 0.9555], ["Si", 0.7678, 0.4659, 0.4954], ["O", 0.1083, 0.4589, 0.5673], ["O", 0.2705, 0.2105, 0.6889], ["Si", 0.2019, 0.887, 0.807], ["Ga", 0.9641, 0.9659, 0.7669], ["O", 0.8472, 0.4668, 0.5363], ["O", 0.147, 0.1633, 0.6273], ["O", 0.6394, 0.4538, 0.9455], ["O", 0.8133, 0.8016, 0.4549], ["O", 0.5843, 0.9232, 0.8302], ["Si", 0.0036, 0.5897, 0.7822], ["O", 0.6029, 0.9914, 0.5247], ["O", 0.371, 0.2328, 0.6199], ["O", 0.4916, 0.3065, 0.8093], ["Si", 0.6348, 0.0797, 0.489], ["O", 0.8683, 0.3944, 0.9803], ["Ga", 0.4074, 0.6241, 0.8765], ["Si", 0.8453, 0.5888, 0.5617], ["Si", 0.6615, 0.5677, 0.8525], ["O", 0.3296, 0.128, 0.551], ["Ga", 0.6771, 0.9196, 0.791], ["O", 0.825, 0.2598, 0.7694], ["O", 0.2843, 0.6095, 0.8455], ["Si", 0.8735, 0.4258, 0.6764], ["O", 0.2533, 0.3099, 0.7602], ["Si", 0.3932, 0.8086, 0.9351], ["O", 0.0719, 0.9657, 0.6549], ["O", 0.1564, 0.3917, 0.8258], ["O", 0.5728, 0.3199, 0.8839], ["Si", 0.5895, 0.5963, 0.9375], ["Si", 0.0312, 0.8589, 0.6823], ["O", 0.7104, 0.804, 0.7586], ["O", 0.6451, 0.7485, 0.5065], ["O", 0.5178, 0.5165, 0.8456], ["O", 0.9769, 0.9721, 0.4595], ["Si", 0.0222, 0.0497, 0.9475], ["Si", 0.5439, 0.2618, 0.767], ["O", 0.9486, 0.4582, 0.7801], ["O", 0.3229, 0.9523, 0.8172], ["O", 0.4162, 0.7943, 0.887], ["O", 0.3509, 0.3565, 0.8708], ["O", 0.7819, 0.5988, 0.476], ["O", 0.4573, 0.5414, 0.9207], ["Si", 0.9412, 0.3336, 0.7578], ["O", 0.8899, 0.3038, 0.898], ["O", 0.731, 0.4199, 0.6854], ["O", 0.6365, 0.436, 0.5127], ["O", 0.3968, 0.9349, 0.9585], ["Si", 0.2165, 0.3094, 0.8602], ["O", 0.756, 0.0402, 0.466], ["Si", 0.753, 0.6762, 0.7744], ["O", 0.1019, 0.6091, 0.7485], ["O", 0.2689, 0.4222, 0.5136], ["O", 0.4555, 0.0549, 0.8896], ["O", 0.7332, 0.7015, 0.641], ["O", 0.6605, 0.6289, 0.9801], ["O", 0.2686, 0.7488, 0.9451], ["Si", 0.1663, 0.2796, 0.7948], ["Si", 0.3321, 0.2871, 0.722], ["O", 0.0569, 0.6131, 0.8247], ["O", 0.262, 0.2757, 0.4558], ["Si", 0.5674, 0.3124, 0.5194], ["O", 0.9224, 0.9723, 0.9683], ["Si", 0.1985, 0.7074, 0.7344], ["Si", 0.1216, 0.2343, 0.4667], ["O", 0.1559, 0.0144, 0.9554], ["Si", 0.5619, 0.9528, 0.5683], ["O", 0.2363, 0.8251, 0.457], ["O", 0.6512, 0.8575, 0.5897], ["O", 0.9217, 0.3738, 0.6356], ["O", 0.6497, 0.6359, 0.8946], ["O", 0.3659, 0.4151, 0.7064], ["O", 0.1146, 0.6465, 0.8966], ["O", 0.369, 0.4741, 0.4433], ["O", 0.2936, 0.7412, 0.6009], ["O", 0.043, 0.3504, 0.4605], ["O", 0.5807, 0.6452, 0.4406], ["Si", 0.2481, 0.2498, 0.6433], ["Ga", 0.2688, 0.7538, 0.5023], ["Si", 0.6486, 0.7173, 0.6017], ["O", 0.6057, 0.374, 0.7475], ["Si", 0.8503, 0.937, 0.4748], ["O", 0.2222, 0.797, 0.7703], ["O", 0.3369, 0.5295, 0.577], ["O", 0.9427, 0.3557, 0.7115], ["O", 0.1301, 0.2915, 0.8972], ["Ga", 0.0618, 0.4074, 0.6132], ["O", 0.9159, 0.5993, 0.6036], ["O", 0.8159, 0.0231, 0.7866], ["O", 0.045, 0.7064, 0.9645], ["O", 0.5239, 0.2087, 0.9566], ["O", 0.5366, 0.5563, 0.7021], ["O", 0.1605, 0.81, 0.8448], ["O", 0.2656, 0.9639, 0.6128], ["Si", 0.2242, 0.5175, 0.5465], ["Si", 0.156, 0.6554, 0.9416], ["O", 0.2198, 0.1945, 0.83], ["O", 0.6589, 0.2082, 0.508], ["O", 0.0744, 0.0209, 0.5748], ["O", 0.9475, 0.7774, 0.6557], ["O", 0.0909, 0.975, 0.7961], ["O", 0.5086, 0.2854, 0.5616], ["O", 0.4628, 0.3113, 0.4876], ["O", 0.631, 0.1495, 0.7758], ["Si", 0.5304, 0.7366, 0.4779], ["O", 0.8998, 0.5672, 0.6786], ["Si", 0.79, 0.7453, 0.5025], ["O", 0.5274, 0.0735, 0.592], ["O", 0.1129, 0.6101, 0.436], ["O", 0.709, 0.6233, 0.572], ["Si", 0.3084, 0.8684, 0.5803], ["O", 0.0023, 0.0884, 0.9011], ["O", 0.7463, 0.4574, 0.8498], ["O", 0.9558, 0.9138, 0.7191], ["O", 0.1147, 0.1574, 0.505], ["O", 0.1195, 0.148, 0.4265], ["O", 0.4442, 0.2128, 0.7384], ["O", 0.8288, 0.8844, 0.5174], ["O", 0.5074, 0.7336, 0.9518], ["O", 0.6914, 0.6592, 0.8178], ["O", 0.5437, 0.0949, 0.453], ["O", 0.3967, 0.3764, 0.9787], ["Ga", 0.5056, 0.3627, 0.9359], ["Si", 0.1556, 0.6694, 0.8524], ["Si", 0.6464, 0.48, 0.7185], ["Si", 0.4301, 0.177, 0.5802], ["O", 0.1426, 0.7819, 0.6984], ["O", 0.3205, 0.6405, 0.7235], ["Si", 0.4818, 0.3699, 0.8506], ["O", 0.1897, 0.3792, 0.6428], ["O", 0.0427, 0.2441, 0.7744], ["O", 0.4969, 0.8573, 0.4565], ["Si", 0.1343, 0.0245, 0.617], ["Ga", 0.4407, 0.9456, 0.8524], ["O", 0.7994, 0.3731, 0.4606], ["Si", 0.0036, 0.2315, 0.9096], ["Si", 0.394, 0.55, 0.6954], ["O", 0.4426, 0.8772, 0.5666], ["O", 0.8956, 0.6843, 0.7779], ["Si", 0.7622, 0.1609, 0.7953], ["O", 0.7559, 0.1868, 0.8407], ["O", 0.1873, 0.6403, 0.5277], ["O", 0.721, 0.5684, 0.7463], ["Si", 0.8713, 0.6638, 0.6444], ["O", 0.0122, 0.2011, 0.9583], ["O", 0.6698, 0.0039, 0.9506], ["O", 0.3575, 0.579, 0.6516], ["Ga", 0.7512, 0.3143, 0.8725], ["Si", 0.3448, 0.3803, 0.4769], ["O", 0.4185, 0.6855, 0.5005], ["Ga", 0.5298, 0.0572, 0.9353], ["O", 0.5163, 0.6693, 0.6079], ["Si", 0.3793, 0.6285, 0.6078], ["Ga", 0.1879, 0.0557, 0.5379], ["O", 0.2385, 0.8879, 0.5384], ["O", 0.8883, 0.6896, 0.5324]]}, "definitions": "The barrier for holes is the channel's valence edge less the insulator's, and that for electrons is the insulator's conduction edge less the channel's. By our own rule, the glass's valence edge passes over one filled level for every 20 anions, which in oxides usually puts it 0.2 to 0.7 eV under the highest, and with nitrogen can put it further. Its conduction edge passes over up to as many empty levels that are spread over fewer than ten atoms.", "run_times": ["r²SCAN and HSE06 on the channel's crystal in our DFT code (8 atoms): 46 s on 16 vCPUs (Intel Xeon).", "melt, quench and vibrations of the glass with PET-MAD, 6 runs (116 atoms): 928 to 2,333 s each on 4 vCPUs (AMD EPYC, Intel Xeon).", "r²SCAN relaxation of the glass in our DFT code, 6 runs (116 atoms): 116 to 770 s each on 16 vCPUs (AMD EPYC, Intel Xeon).", "levels of the glass in our DFT code, once with HSE06 and twice with dielectric-dependent PBE0, 6 runs (116 atoms): 387 to 1,150 s each on 16 vCPUs (AMD EPYC, Intel Xeon).", "melt and quench of the insulator on the channel with PET-MAD, 10 runs (245 atoms): 546 to 1,340 s each on 16 vCPUs (AMD EPYC, Intel Xeon).", "r²SCAN relaxation of the stack in our DFT code, 10 runs (245 atoms): 225 to 753 s each on 16 vCPUs (AMD EPYC, Intel Xeon)."]}